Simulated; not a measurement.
{"formula": "Cs3Yb(SO4)3", "space_group": "Cc", "property": "surface energy and band edges", "of": {"face": "(0 1 0)", "termination": "CsO, with Cs at 0.68 Å beneath it as cut"}, "method": {"name": "r²SCAN on a slab", "program": "dft", "known_error": "Magnets with a gap are untested, and on ten faces of other crystals ionisation energies were on average 0.8 eV too low in r²SCAN and 0.4 eV off in HSE06, and up to 1.7 and 1.1 too low."}, "notes": ["The slab was started in the crystal's magnetic order, and no other was tried at the face.", "Its f electrons can settle in other orbitals than the crystal's, which isn't checked directly. In our tests that moved a metal's surface energy by about 0.1 J/m², and made an oxide's far too high.", "The band edges are the crystal's own, and leave out the face's states in the gap.", "The moments are sizes, for each element's outermost atoms, however deep those lie. Each is within a sphere whose radius is about 0.4 of its atom's shortest bond, so a change in that bond at the face changes the value by that alone.", "The slab's atoms weren't shaken in DFT, so any distortion that orders the orbitals at the face may have been missed. In our tests with a U on six faces whose ions have a choice of orbitals, shaking lowered two surface energies, by 12 and 23%.", "The slab is bare and stoichiometric. A learned potential (PET-OMat) chose its cut and starting positions, from which r²SCAN relaxed it, with its middle held. A reconstruction may have been missed.", "The remaining notes are on the crystal's structure and ground state.", "r²SCAN binds trivalent Yb too weakly, by about 0.6 eV for each Yb atom beyond its usual error, and divalent YbCl₂ by 0.4, in our tests against measurement. It also puts Yb's filled 4f levels too high, which narrows the gap of a compound of divalent Yb or closes it.", "Beside the open 4f shell of trivalent Ce, Eu or Yb, the gap in r²SCAN usually opens at the 4f levels, and was 4 to 8 times too narrow in our tests on five oxides.", "With spin–orbit coupling a gap in r²SCAN is usually too narrow, so it needn't be nearer the real one than the gap without.", "r²SCAN can choose the wrong magnetic order, or give one to a crystal that really has none."], "caution": "The crystal's structure or ground state is in some doubt; see the notes after the results.", "values": {"surface_energy_J_per_m2": 0.24, "ionisation_energy_eV": 6.06, "electron_affinity_eV": 5.1, "gap_at_face_eV": 0.85, "filled_surface_states_above_valence_top_eV": 0.12, "tensile_surface_stress_averaged_over_directions_N_per_m": 0.1, "outer_atoms_move_out_from_slab_middle_A": {"O": -0.08, "Cs": -0.38}, "moment_within_spheres_of_topmost_atoms_μB": {"Yb": 0.92}, "their_moment_within_spheres_in_the_crystal_μB": {"Yb": 0.92}}, "structure": {"cell": {"a": 11.281, "b": 16.191, "c": 9.538, "beta": 124.26}, "sites": [["Cs", "4a", 0, 0.0674, 0], ["Cs", "4a", 0.0869, 0.2364, 0.3932], ["Cs", "4a", 0.2842, 0.3047, 0.0227], ["Yb", "4a", 0.4546, 0.0006, 0.1895], ["S", "4a", 0.2173, 0.4416, 0.6044], ["S", "4a", 0.2396, 0.1023, 0.7931], ["S", "4a", 0.41, 0.1597, 0.4043], ["O", "4a", 0.083, 0.1088, 0.6927], ["O", "4a", 0.109, 0.4269, 0.4184], ["O", "4a", 0.1352, 0.4559, 0.6828], ["O", "4a", 0.2611, 0.1705, 0.2613], ["O", "4a", 0.2799, 0.0355, 0.718], ["O", "4a", 0.2921, 0.0756, 0.9696], ["O", "4a", 0.3037, 0.4857, 0.1285], ["O", "4a", 0.3049, 0.3672, 0.6784], ["O", "4a", 0.3076, 0.1801, 0.7985], ["O", "4a", 0.4143, 0.1133, 0.5432], ["O", "4a", 0.4844, 0.2386, 0.4705], ["O", "4a", 0.4895, 0.1089, 0.3509]], "relaxed_in": "r²SCAN", "starting_structure": "a calculated one from the Materials Project", "slab": {"atoms": 114, "thickness_A": 24.3, "surface_cell": {"a": 9.54, "b": 9.85, "gamma": 71.1}}}, "ground_state": {"method": "r²SCAN", "program": "dft", "energy_above_hull_meV_per_atom": 0, "magnetic_order": "antiferromagnetic", "kind_of_order_is_decided_in_this_method": false}, "notes_on_the_results": {"notes": ["A calculation of the band edges in HSE06 failed, since the slab's spins changed in one of its runs.", "The cut breaks 20.2 Cs–O (3.06 to 3.69 Å) bonds per nm², besides 2.2 Cs–O (3.75 Å) contacts, for the two new faces together.", "The values leave out spin–orbit coupling, which takes the crystal's gap from 0.96 to 0.82 eV, and can move both band edges.", "Another cut of this face gives 0.19 J/m².", "The remaining notes are on the crystal's structure and ground state.", "The crystal's relaxation began in space group R3c with 38 atoms in the primitive cell, and didn't keep that symmetry.", "The magnetic order is undecided, since the lowest states are too close to rank with confidence.", "The gap depends on the order: in r²SCAN and on the same k-points, another state, with a net moment of 1.0 μB per formula unit, has a gap that is 0.06 eV narrower.", "The ground state's band edges weren't searched for again with spin–orbit coupling, so its gap with that may be too wide."]}, "run_times": {"this_property": ["The learned potential PET-OMat, first guess at the structure, which DFT may not use (38 atoms): 12 s on 4 vCPUs (Intel Xeon).", "The learned potential PET-OMat, screening and relaxations of candidate slabs, 5 runs: from 12 s (at most 96 atoms) to 12 min (at most 200 atoms, 7 faces) on 16 vCPUs (Intel Xeon), summing to 31 min.", "r²SCAN relaxation in a fixed cell, 9 runs (spin-polarised, cell with vacuum): from 3.6 min (76 atoms, 9 k-points, 7 steps) to 17 min (114 atoms, 9 k-points, 10 steps) on 16 vCPUs, summing to 89 min.", "r²SCAN relaxation in a fixed cell (190 atoms, 6 k-points, spin-polarised, cell with vacuum, 10 steps): 19 min on 32 vCPUs (AMD EPYC).", "r²SCAN single point, 18 runs (spin-polarised): from 71 s (76 atoms, 4 k-points, cell with vacuum) to 14 min (190 atoms, 6 k-points, cell with vacuum) on 16 vCPUs (AMD EPYC), summing to 79 min.", "r²SCAN single point with band energies, 7 runs (spin-polarised): from 40 s (38 atoms, 16 k-points, bands at 1 k-point) to 25 min (190 atoms, 6 k-points, bands at 14 k-points, cell with vacuum) on 16 vCPUs (AMD EPYC), summing to 58 min.", "HSE06 single point with band energies (38 atoms, 2×2×2 k-mesh, bands at 2 k-points, spin-polarised): 33 min on 32 vCPUs (AMD EPYC).", "HSE06 single point, with its SCF unconverged, 3 runs (76 atoms, 4 k-points, spin-polarised, cell with vacuum): 15 to 29 min each on 32 vCPUs (AMD EPYC), summing to 59 min.", "HSE06 single point (76 atoms, 4 k-points, spin-polarised, cell with vacuum): 12 h on 32 vCPUs (AMD EPYC).", "Together these used 505 vCPU-hours.", "These runs were for 5 cuts of its faces together."]}}